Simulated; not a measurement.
{"formula": "RhAu5", "space_group": "Amm2", "property": "plasma frequency and Fermi velocity", "method": {"name": "r²SCAN", "program": "The DFT code and BoltzTraP2 26.3.1", "known_error": "In our tests on 28 metals, its plasma frequencies missed the measured ones by 13% in the median and were mostly too high, most of all in the magnets Fe and FeSn, at 1.7 and 2.6 times the measured."}, "notes": ["BoltzTraP2 interpolated the bands from 501 irreducible k-points. The sums over the Fermi surface are at 300 K, without spin–orbit coupling. The plasma frequency is Drude's, unscreened. All electrons are taken to have one mean free path λ, which isn't calculated. Correlations that make electrons heavier are left out.", "These are the figures of the magnetic order that is given, and can change much with that order.", "The remaining notes are on the crystal's structure and ground state.", "The magnetic orders were compared without spin–orbit coupling, which is strong on Rh, and can change which is lowest.", "r²SCAN can give a metal moments that are too large, or that the real one lacks, and can choose the wrong order."], "caution": "The crystal's structure or ground state is in some doubt; see the notes after the results.", "structure": {"cell": {"a": 4.813, "b": 2.825, "c": 14.961}, "sites": [["Rh", "2a", 0, 0, 0], ["Au", "2a", 0, 0, 0.3355], ["Au", "2a", 0, 0, 0.6619], ["Au", "2b", 0.5, 0, 0.2228], ["Au", "2b", 0.5, 0, 0.553], ["Au", "2b", 0.5, 0, 0.8902]], "relaxed_in": "r²SCAN", "starting_structure": "a calculated one from the Alexandria database"}, "values": {"plasma_frequency_eV": 5.05, "rms_fermi_velocity_1e5_m_per_s": 6.08, "resistivity_times_mean_free_path_1e-16_ohm_m2": 12.7, "lowest_plasma_frequency_eV": 4.16, "highest_plasma_frequency_eV": 5.94, "resistivity_times_mean_free_path_along_best_axis_1e-16_ohm_m2": 9.21, "resistivity_times_mean_free_path_along_worst_axis_1e-16_ohm_m2": 18.1}, "ground_state": {"method": "r²SCAN", "program": "dft", "energy_above_hull_meV_per_atom": 95, "magnetic_order": "antiferromagnetic", "kind_of_order_is_decided_in_this_method": false}, "notes_on_the_results": {"notes": ["The plasma frequency is 5.94 eV along b, 4.90 along c and 4.16 along a, with a root mean square of 5.05. On their own k-mesh, these sums have 0.45 states per eV and atom at the Fermi level.", "The resistivity times λ is 9.21 × 10⁻¹⁶ Ω m² along b, 13.9 along c and 18.1 along a, with a harmonic mean of 12.7.", "The remaining notes are on the crystal's structure and ground state.", "The magnetic order is undecided, since the lowest states are too close to rank with confidence."]}, "run_times": {"this_property": ["r²SCAN single point with band energies, 6 runs (12 atoms, 480 k-points, spin-polarised): from 79 s (bands at 88 k-points) to 3.1 min (bands at 320 k-points) on 16 vCPUs (Intel Xeon), summing to 12 min.", "BoltzTraP2, band interpolation and Boltzmann transport, 3 runs (12 atoms, 24 bands): from 18 s (88 irreducible k-points) to 28 s (501 irreducible k-points) on 4 vCPUs (AMD EPYC), summing to 64 s.", "Together these used 3.4 vCPU-hours."]}}